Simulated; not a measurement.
{"material": "amorphous SiO₂/largely crystalline HfO₂ with an oxide layer of Gd, at 10.9×10¹⁴ cations/cm²", "family": "thinner and thicker dipole layers between amorphous silica and largely crystalline hafnia", "design": {"dopant": "Gd", "codopant": null, "share": 50, "cations": 12}, "added_cations_1e14_per_cm2": {"Gd": 10.88}, "method": "Learned potentials made this structure. NEP89 quenched the two films, and PET-MAD relaxed them, and then, with every mass set to 25 u, melted the middle of the stack at 5000 K, held it at 3200 K for 4.5 ps, cooled it to 1400 K in 9 ps and then to 100 K, and relaxed it. r²SCAN in VASP at 420 eV (PAW, Γ point, dipole correction) then relaxed it for up to 12 steps, towards 0.12 eV/Å. Atoms tagged 0 stayed where the potentials put them, and those tagged 2 moved as one body. A threshold shift is the vacuum step of a blank, which is the same stack with a layer of HfO₂, less this stack's. The learned potential is poor for open 4f shells, so it melted Y in place of Gd, and only the DFT relaxation tells the two apart. There Gd is trivalent, with its 4f electrons held in the core, so their levels are left out of the gap. Our DFT code has no PAW file of Eu, Gd or Yb with 4f in the core, so VASP calculated these cells. The undoped ones are our DFT code's. The blank's layer has as many cations as this one. What HSE06 adds to the blank is taken from a blank with eight. No cell was tested for whether bonds still join the silica to the hafnia.", "check_against_measurements": "At this dose the method failed its check. With La, Al and Y, mean shifts from the blank were 0.37 V off, where predicting no shift gives 0.29, though the three came out in the measured order. From the stack with no layer, which wasn't the check's zero, they were 0.20 V off. The measured values were interpolated or scaled from other doses, and the other elements and quantities are unchecked at this one. Measured with Gd alone, in other stacks: about −0.35 V from a cap of unknown dose, though +0.11 V without the gate's silicon overlayer (Caraveo-Frescas et al., Applied Physics Letters, 2012).", "limits": "There is no silicon channel, gate metal or fixed charge, and the layer was put at the interface by hand. The potentials have no explicit long-range electrostatics. PET-MAD's energies favour large dipoles more than r²SCAN's do, so it probably exaggerates differences between layers. The slab's free faces can set its gap. The melt's height is fixed by an assumed volume for each oxide, which the added thickness mostly repeats.", "note": "This is one small glass. Its step scatters from glass to glass by 0.6 to 1.2 V, depending on the layer, so only the mean of many is a prediction. A state's shares are of its weight inside VASP's PAW spheres, and another division would give other shares.", "zero_of_the_shifts": "The blank only adds HfO₂ to HfO₂, which should shift nothing, yet its vacuum step lies 0.41 ± 0.05 V from that of the stack with no layer, for an unknown cause. So the zero of these shifts is unsure by about that much, and those from the blank were mostly more negative than the measured ones.", "threshold_shift_of_all_cells_V": {"mean": -0.701, "standard_error": 0.078, "cells": 128, "mean_from_the_stack_with_no_layer": -0.291}, "r2SCAN": {"vacuum_step_hafnia_less_silica_eV": -1.098, "slab_gap_eV": 4.273, "highest_filled_state_shares": {"Si": 0.0, "O": 0.95, "Hf": 0.0, "Gd": 0.05}, "lowest_empty_state_shares": {"Si": 0.0, "O": 0.14, "Hf": 0.78, "Gd": 0.08}, "threshold_shift_V": -0.526, "largest_force_left_eV_per_angstrom": 0.47, "dopants": {"Gd": {"effective_coordination_number": 5.58, "oxygen_bond_angstrom": 2.309, "share_of_its_oxygens_on_Si": 0.53, "share_of_its_oxygens_on_Hf": 0.49}}, "Si_O_Si_bridges": 36, "oxygens_on_one_Si": 24, "O_O_bonds": 0}, "structure_from_the_learned_potentials": {"cell_angstrom": [10.5, 10.5, 31.0], "elements": "Si Si O O O O Si Si O Si Si Si O O Si O O O O O Si Si Si O Si Si O O Si Si O Si O O O O O Si Si O O O O O O O O O O O Si O Si O O O Si O O O Si O O O O O O O O Si Si O O O O O Hf Hf Hf O O O Hf O O O O O Hf O Hf O Hf O O O O Hf O O Hf O Hf Hf Hf O O Hf Hf O Hf O O O O O Hf O O O O O Hf Hf Hf O Hf O Hf O O O O O O Hf O O O O O Hf O Hf O O O O O O O O Gd Gd Gd O O O O O Gd Gd Gd O O O O Gd Gd O Gd Gd Gd Gd", "tags": "111011101000100000101010100111110001000011100110010010100101111001100101112111111212122221212121122212221112112222121112212121122211112222221121111111111111111111111111111111", "positions_angstrom": [[0.96, 2.013, 16.124], [8.244, 1.08, 9.424], [4.697, 5.556, 10.191], [2.651, 1.291, 7.41], [3.29, 1.677, 12.926], [6.623, 8.975, 13.097], [3.942, 6.034, 14.778], [8.625, 1.405, 6.301], [2.478, 6.778, 14.808], [2.862, 2.906, 7.341], [1.826, 6.92, 8.694], [10.411, 3.842, 6.251], [2.054, 5.692, 9.802], [6.499, 3.457, 7.574], [7.624, 4.631, 7.618], [4.256, 3.054, 6.419], [7.015, 5.874, 6.794], [8.949, 10.359, 5.878], [3.683, 9.253, 11.426], [7.37, 8.236, 5.752], [0.1, 0.426, 11.403], [3.783, 0.12, 7.448], [3.383, 4.704, 9.973], [3.461, 9.398, 6.417], [6.731, 2.254, 13.672], [7.291, 8.768, 8.959], [8.755, 1.414, 7.944], [4.87, 6.673, 13.579], [9.267, 3.714, 14.91], [8.208, 4.055, 10.508], [1.943, 1.342, 15.022], [7.871, 4.309, 17.645], [2.096, 7.242, 5.548], [6.136, 8.044, 8.069], [7.091, 1.838, 5.815], [6.914, 3.018, 17.622], [9.135, 4.276, 7.164], [0.604, 6.722, 6.035], [6.324, 7.329, 6.605], [3.176, 3.6, 8.799], [5.449, 3.028, 12.939], [0.762, 0.722, 17.111], [7.796, 2.44, 10.169], [7.843, 4.937, 9.182], [9.776, 2.42, 5.669], [7.03, 8.184, 10.446], [1.743, 8.296, 9.557], [1.421, 3.504, 6.834], [3.222, 7.095, 7.87], [10.345, 9.916, 12.669], [3.409, 7.758, 6.392], [8.639, 8.682, 8.0], [1.602, 7.669, 15.852], [4.869, 7.239, 5.883], [5.204, 9.195, 17.252], [10.0, 7.893, 5.77], [8.78, 8.806, 6.351], [1.576, 0.02, 10.744], [7.026, 10.352, 9.207], [7.34, 4.757, 11.665], [4.245, 2.478, 11.899], [6.02, 1.689, 15.031], [9.785, 4.163, 10.762], [5.224, 0.85, 7.223], [3.758, 9.966, 8.909], [0.37, 1.854, 12.062], [3.21, 3.742, 11.361], [0.204, 5.249, 5.414], [0.657, 6.54, 7.652], [2.718, 9.499, 10.133], [5.748, 2.313, 6.702], [9.398, 0.338, 10.3], [6.041, 4.162, 19.959], [6.149, 6.007, 21.882], [7.868, 2.44, 25.58], [6.002, 9.384, 21.803], [8.803, 7.074, 16.697], [10.364, 4.06, 21.366], [4.681, 7.772, 21.418], [8.29, 7.545, 20.009], [3.615, 5.872, 21.443], [2.618, 5.944, 25.574], [1.93, 9.446, 20.145], [10.31, 2.442, 25.523], [3.98, 9.899, 14.745], [7.87, 5.938, 25.575], [2.611, 9.443, 25.578], [10.263, 7.695, 23.566], [9.014, 7.692, 25.153], [3.324, 7.902, 19.782], [6.427, 9.439, 24.053], [0.848, 2.355, 21.958], [9.015, 0.689, 25.155], [0.149, 0.046, 19.616], [7.541, 4.186, 23.764], [7.904, 7.948, 15.257], [8.691, 9.754, 21.468], [3.762, 0.691, 25.153], [5.014, 0.69, 23.568], [7.543, 0.687, 23.767], [2.097, 6.036, 20.06], [5.014, 7.689, 23.566], [3.762, 7.692, 25.15], [3.764, 4.192, 25.155], [10.046, 0.674, 21.452], [3.523, 9.644, 21.51], [2.56, 8.004, 17.187], [1.178, 5.944, 24.047], [7.253, 2.47, 19.954], [8.858, 5.452, 21.405], [6.428, 5.938, 24.052], [7.542, 7.691, 23.765], [5.014, 4.19, 23.57], [10.265, 0.691, 23.567], [0.901, 9.547, 21.914], [10.31, 5.944, 25.52], [7.368, 5.849, 20.15], [4.154, 1.66, 17.092], [2.805, 0.39, 19.072], [2.292, 7.695, 23.759], [2.293, 0.694, 23.762], [8.272, 0.17, 16.073], [6.427, 2.437, 24.053], [9.493, 0.003, 17.688], [1.175, 9.444, 24.048], [8.906, 2.386, 21.084], [4.69, 0.804, 21.432], [10.306, 9.444, 25.523], [1.178, 2.443, 24.05], [2.616, 2.443, 25.579], [0.868, 7.642, 19.83], [8.056, 0.822, 18.791], [6.175, 2.425, 21.898], [1.204, 4.212, 19.827], [5.052, 9.439, 25.521], [9.015, 4.188, 25.151], [5.058, 2.439, 25.527], [5.06, 5.943, 25.526], [7.863, 9.44, 25.586], [2.292, 4.193, 23.764], [0.218, 6.948, 16.27], [4.808, 4.21, 21.524], [10.264, 4.189, 23.565], [4.359, 7.262, 18.035], [7.904, 3.26, 14.164], [8.552, 4.111, 19.129], [7.306, 1.0, 12.825], [3.474, 5.526, 18.627], [1.348, 9.132, 15.216], [4.91, 1.536, 10.822], [8.774, 4.615, 16.272], [1.752, 3.141, 16.919], [9.864, 7.649, 21.424], [8.462, 9.857, 13.961], [6.278, 0.93, 17.072], [7.386, 5.888, 17.845], [10.282, 4.461, 13.955], [5.833, 0.887, 19.791], [0.94, 5.837, 21.888], [5.753, 7.432, 19.671], [2.272, 10.23, 13.413], [5.592, 8.42, 14.932], [0.776, 3.878, 12.129], [3.721, 4.484, 14.739], [4.758, 6.604, 16.118], [8.976, 8.64, 17.851], [3.728, 2.588, 20.93], [6.061, 6.412, 11.591], [3.915, 2.447, 14.998], [9.982, 2.407, 15.583], [2.801, 2.628, 18.744], [5.856, 10.146, 11.398], [7.225, 9.382, 19.942], [2.997, 10.214, 16.749]]}, "structure_after_r2SCAN": {"cell_angstrom": [10.5, 10.5, 31.0], "elements": "Si Si O O O O Si Si O Si Si Si O O Si O O O O O Si Si Si O Si Si O O Si Si O Si O O O O O Si Si O O O O O O O O O O O Si O Si O O O Si O O O Si O O O O O O O O Si Si O O O O O Hf Hf Hf O O O Hf O O O O O Hf O Hf O Hf O O O O Hf O O Hf O Hf Hf Hf O O Hf Hf O Hf O O O O O Hf O O O O O Hf Hf Hf O Hf O Hf O O O O O O Hf O O O O O Hf O Hf O O O O O O O O Gd Gd Gd O O O O O Gd Gd Gd O O O O Gd Gd O Gd Gd Gd Gd", "tags": "111011101000100000101010100111110001000011100110010010100101111001100101112111111212122221212121122212221112112222121112212121122211112222221121111111111111111111111111111111", "positions_angstrom": [[0.753, 1.858, 15.813], [8.197, 1.094, 9.412], [4.709, 5.51, 10.082], [2.651, 1.291, 7.41], [3.136, 1.596, 12.848], [6.386, 8.564, 12.981], [3.272, 5.816, 14.288], [8.625, 1.405, 6.301], [1.93, 6.767, 14.444], [2.862, 2.906, 7.341], [1.826, 6.92, 8.694], [10.411, 3.842, 6.251], [2.06, 5.722, 9.808], [6.499, 3.457, 7.574], [7.624, 4.631, 7.618], [4.256, 3.054, 6.419], [7.015, 5.874, 6.794], [8.949, 10.359, 5.878], [3.53, 9.169, 11.377], [7.37, 8.236, 5.752], [0.012, 0.37, 11.372], [3.783, 0.12, 7.448], [3.361, 4.7, 9.954], [3.461, 9.398, 6.417], [6.46, 2.026, 13.521], [7.291, 8.768, 8.959], [8.755, 1.414, 7.944], [4.382, 6.436, 13.265], [9.019, 3.448, 14.722], [8.239, 4.029, 10.501], [1.733, 1.024, 14.843], [7.464, 3.853, 17.311], [2.096, 7.242, 5.548], [6.136, 8.044, 8.069], [7.091, 1.838, 5.815], [6.55, 2.542, 17.274], [9.135, 4.276, 7.164], [0.604, 6.722, 6.035], [6.324, 7.329, 6.605], [3.176, 3.6, 8.799], [5.329, 2.949, 12.746], [0.607, 0.848, 17.104], [7.723, 2.439, 10.159], [7.843, 4.937, 9.182], [9.776, 2.42, 5.669], [7.08, 8.16, 10.43], [1.667, 8.325, 9.48], [1.421, 3.504, 6.834], [3.222, 7.095, 7.87], [10.244, 9.725, 12.513], [3.409, 7.758, 6.392], [8.639, 8.682, 8.0], [1.086, 7.439, 15.672], [4.869, 7.239, 5.883], [4.935, 8.6, 17.07], [10.0, 7.893, 5.77], [8.78, 8.806, 6.351], [1.498, 0.036, 10.668], [7.026, 10.352, 9.207], [7.415, 4.744, 11.683], [4.1, 2.369, 11.783], [5.592, 1.524, 14.801], [9.827, 4.026, 10.705], [5.224, 0.85, 7.223], [3.758, 9.966, 8.909], [0.296, 1.719, 12.172], [3.161, 3.672, 11.26], [0.204, 5.249, 5.414], [0.657, 6.54, 7.652], [2.635, 9.511, 10.062], [5.748, 2.313, 6.702], [9.342, 0.338, 10.264], [5.551, 3.666, 19.498], [5.592, 5.485, 21.404], [7.268, 1.903, 25.048], [5.471, 8.853, 21.191], [8.414, 6.763, 16.812], [9.71, 3.576, 20.853], [4.183, 7.244, 20.966], [7.915, 6.887, 19.052], [3.057, 5.339, 21.029], [2.018, 5.407, 25.042], [1.488, 8.9, 19.797], [9.71, 1.906, 24.991], [3.712, 9.51, 14.656], [7.27, 5.401, 25.043], [2.011, 8.906, 25.046], [9.664, 7.158, 23.034], [8.414, 7.155, 24.621], [2.862, 7.357, 19.364], [5.828, 8.902, 23.521], [0.273, 1.878, 21.415], [8.415, 0.152, 24.623], [-0.112, -0.331, 19.181], [6.941, 3.649, 23.232], [7.518, 7.499, 15.289], [8.214, 9.198, 20.778], [3.162, 0.154, 24.621], [4.414, 0.153, 23.036], [6.943, 0.15, 23.235], [1.568, 5.508, 19.648], [4.414, 7.152, 23.034], [3.162, 7.156, 24.618], [3.164, 3.655, 24.623], [9.521, 0.174, 20.942], [2.977, 9.005, 21.209], [2.186, 7.606, 16.918], [0.578, 5.408, 23.515], [6.718, 1.963, 19.567], [8.265, 5.077, 20.991], [5.828, 5.402, 23.52], [6.942, 7.154, 23.233], [4.414, 3.653, 23.038], [9.665, 0.154, 23.035], [0.326, 9.015, 21.429], [9.711, 5.407, 24.988], [6.792, 5.337, 19.678], [3.726, 1.32, 16.9], [2.671, -0.092, 19.072], [1.692, 7.158, 23.227], [1.693, 0.157, 23.23], [7.96, -0.096, 15.71], [5.827, 1.9, 23.521], [9.234, -0.121, 17.296], [0.575, 8.907, 23.516], [8.332, 1.88, 20.722], [4.066, 0.218, 20.762], [9.706, 8.907, 24.991], [0.579, 1.906, 23.518], [2.017, 1.906, 25.047], [0.41, 7.15, 19.36], [7.733, 0.478, 18.396], [5.578, 1.884, 21.373], [0.576, 3.754, 19.319], [4.453, 8.902, 24.989], [8.415, 3.651, 24.619], [4.459, 1.902, 24.995], [4.46, 5.406, 24.994], [7.263, 8.903, 25.054], [1.693, 3.656, 23.232], [-0.224, 6.631, 16.14], [4.263, 3.704, 21.027], [9.665, 3.652, 23.033], [3.886, 6.646, 17.669], [7.649, 2.983, 14.024], [8.105, 3.691, 18.832], [7.029, 0.709, 12.742], [3.012, 4.941, 18.3], [0.797, 8.979, 15.262], [4.716, 1.379, 10.72], [8.548, 4.211, 16.139], [1.618, 3.09, 16.341], [9.291, 7.158, 20.847], [8.281, 9.436, 13.773], [5.864, 0.526, 16.712], [6.75, 5.324, 17.413], [10.009, 4.306, 13.861], [5.42, 0.373, 19.256], [0.36, 5.306, 21.376], [5.297, 6.828, 19.249], [2.122, 10.034, 13.212], [5.268, 7.916, 14.782], [0.795, 3.785, 12.207], [2.772, 4.344, 13.945], [4.107, 6.013, 15.728], [8.716, 8.569, 17.53], [3.176, 2.129, 20.475], [6.03, 6.333, 11.534], [3.515, 2.491, 14.904], [9.746, 2.074, 15.283], [2.105, 2.192, 18.439], [5.696, 9.988, 11.291], [6.721, 8.845, 19.241], [2.66, 9.865, 16.549]]}, "run_times": ["melt and quench of 2 cells with the learned potential PET-MAD, 64 runs (174 atoms): 2,160 to 6,438 s each on 4 vCPUs (AMD EPYC, Intel Xeon).", "r²SCAN relaxation in VASP, 128 runs (174 atoms): 1,332 to 7,507 s each on 16 vCPUs (AMD EPYC, Intel Xeon).", "HSE06 single point in VASP, 4 runs (174 atoms): 1,498 to 1,744 s each on 16 vCPUs (AMD EPYC)."]}